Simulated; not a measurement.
{"formula": "Li2CdGeS4", "space_group": "Pmn2_1", "property": "the gap and the moments in HISS, a hybrid with two range separations", "method": {"name": "a middle-range hybrid, starting from the crystal as relaxed in r²SCAN", "program": "dft", "run_in": "HISS", "in_general": "HISS has exact exchange only at middle range (Lucero et al., 2012). Spin–orbit coupling and zero-point motion are left out. Allowing for those, in our tests it usually beat HSE06 in main-group semiconductors above 1.5 eV (tetrahedral ones mostly within 0.3), copper and silver halides, and wide-gap ionic crystals, though there it stays too narrow. Narrower gaps were too wide, and transition-metal oxides' by up to 3 eV. The DFT code gives the levels and the moments, and our own scripts find the band edges among them.", "caveats": ["The authors of HISS fitted its three parameters partly to the band gaps of a small set of solids, and this crystal may have been among them."]}, "notes": ["The DFT code calculated the crystal as relaxed in r²SCAN, with no atom moved, in HISS, which has exact exchange only at middle range, on PBE: at most 36%, where two electrons are 0.8 Å apart, and none where they meet or are far apart."], "structure": {"cell": {"a": 7.775, "b": 6.856, "c": 6.403}, "sites": [["Li", "4b", 0.2462, 0.1703, 0], ["Cd", "2a", 0, 0.3513, 0.4987], ["Ge", "2a", 0, 0.6738, 1.001], ["S", "2a", 0, 0.365, 0.8981], ["S", "2a", 0, 0.6926, 0.3473], ["S", "4b", 0.2289, 0.8319, 0.8797]], "relaxed_in": "r²SCAN", "starting_structure": "a measured one from the Crystallography Open Database"}, "values": {"band_gap_by_HISS_in_eV": 3.98, "excess_of_the_least_direct_gap_over_the_band_gap_by_HISS_in_eV": 0}, "notes_on_the_results": {"notes": ["Band gap (HISS): 3.98 eV, direct, at Γ. r²SCAN's own gap is 2.83 eV, and direct."]}, "run_times": {"this_calculation": ["HISS single point with band energies (16 atoms, 36 k-points, bands at 8 k-points): 2.3 min on 16 vCPUs (AMD EPYC)."]}}